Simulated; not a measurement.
{"formula": "YMnTe3", "space_group": "P2_1/m", "property": "magnetic ground state among collinear orders", "method": {"name": "r²SCAN+rVV10", "program": "our DFT code", "known_error": "On metals of V to Ni other than oxides and halides in our tests, it told rightly whether a magnet has a net moment or is an antiferromagnet in 82 of 96, made strong magnets' net moments 14% too large on average, and gave moments to 13 of 22 that have no magnetic order. Its competing phases and elements may have used any of our builds. Put on one zero, their energies agreed within 0.13 meV per atom in nine of ten, but about one magnetic run in fifty ended in another state."}, "notes": ["The moments are spins alone, and a site's is that within a sphere whose radius is about 0.4 of its atom's shortest bond.", "A label such as Te1 counts that element's sites, in the structure's order.", "The values with spin–orbit coupling rest on a further run, with no atom moved and the spins started along c. All the others leave it out.", "The polarisation is averaged over about 0.1 eV.", "Moments that are too large can reverse the polarisation's sign, as they do in iron.", "In our tests, without rVV10, r²SCAN made most magnetic metals' net moments too large, a few by over half. A weak moment can be several times too large, and even a large one may not be real."], "caution": "Some of these results are doubtful; see the notes after them.", "structure": {"cell": {"a": 7.858, "b": 4.198, "c": 8.562, "beta": 94.03}, "sites": [["Y", "2e", 0.1231, 0.25, 0.2852], ["Mn", "2e", 0.6466, 0.25, 0.1626], ["Te", "2e", 0.1214, 0.25, 0.9012], ["Te", "2e", 0.5982, 0.25, 0.8352], ["Te", "2e", 0.7764, 0.25, 0.4635]], "relaxed_in": "r²SCAN+rVV10", "starting_structure": "a calculated one from the Alexandria database"}, "values": {"magnetic_order": "ferromagnetic", "kind_of_order_is_decided_in_this_method": true, "net_moment_μB_per_formula_unit": 4.01, "magnetisation_T": 0.33, "site_moments_μB": {"Y": 0.03, "Mn": 4.12, "Te1": -0.15, "Te2": -0.07, "Te3": -0.04}, "spin_polarisation_at_fermi_level_percent": 91, "with_spin_orbit": {"sizes_of_spin_moments_μB": {"Mn": 4.13}, "net_spin_moment_μB_per_formula_unit": 4.07}, "without_it_on_the_same_k_points": {"sizes_of_spin_moments_μB": {"Mn": 4.12}, "net_spin_moment_μB_per_formula_unit": 4.01}, "list_of_orders": [{"order": "parallel spins", "energy_meV_per_magnetic_atom": 0}, {"order": "spins opposed in none of the Mn–Mn pairs at 4.07 Å, all at 6.71 Å and none at 6.72 Å", "energy_meV_per_magnetic_atom": 23}, {"order": "spins opposed in all of the Mn–Mn pairs at 4.07 Å, all at 6.71 Å and none at 6.72 Å", "energy_meV_per_magnetic_atom": 28}, {"order": "spins opposed in half of the Mn–Mn pairs at 4.07 Å, half at 6.71 Å and none at 6.72 Å", "energy_meV_per_magnetic_atom": 31}]}, "ground_state": {"method": "r²SCAN+rVV10", "program": "our DFT code", "energy_above_hull_meV_per_atom": 76}, "repeats": [{"of": "relaxation and ground state", "report": ["VASP relaxed YMnTe₃ again in r²SCAN+rVV10, from our DFT code's structure but with its own starting spins, with VASP's own PAW files and energies of the elements. Our DFT code's values are in brackets.", "It has space group P2_1/m, with a = 7.870 Å (7.858 Å), b = 4.210 Å (4.198 Å), c = 8.568 Å (8.562 Å), β = 94.14° (94.03°), and no atom shifted by more than 0.003 Å within the cell.", "Formation energy: −0.999 eV per atom (−1.003).", "Volume: 28.32 Å³ per atom (28.18).", "Gap: 0.00 eV (0.00).", "Net moment: 4.01 μB per formula unit (4.01).", "Largest site moment: 4.13 μB (4.12).", "Magnetism: ferromagnetic, with a net moment of 4.01 μB per formula unit (μ₀M = 0.330 T). The moments within atomic spheres, whose radii are about 0.4 of each atom's shortest bond and so grow with it, are Y 0.03, Mn 4.13, Te1 −0.15, Te2 −0.08, Te3 −0.04 μB.", "This is the lowest state found from ten collinear starts. On the structure relaxed from parallel spins, rougher runs with fewer k-points give the states these energies in meV per Mn, by the share of Mn–Mn pairs that are opposed: parallel, 0; none at 4.07 Å and half at 6.73 Å, +25; half at 4.07 Å and 1/4 at 6.73 Å, +33; all at 4.07 Å and half at 6.73 Å, +33. With each relaxed and with the full k-points, the best other state lies 19.3 meV per Mn higher. The list leaves out further states, from +40 up."], "run_times": {"this_calculation": ["VASP, r²SCAN+rVV10 single point (10 atoms, 24 k-points, spin-polarised, light settings): 5.2 min on 4 vCPUs (AMD EPYC).", "VASP, r²SCAN+rVV10 single point, 14 runs (spin-polarised): from 5.1 min (10 atoms, 120 k-points, light settings) to 71 min (40 atoms, 32 k-points, light settings) on 16 vCPUs, summing to 4.2 h.", "The learned potential PET-OMat, finite-difference Hessian to precondition DFT's relaxation, 2 runs: 10 s (20 atoms) and 11 s (10 atoms) on 4 vCPUs (AMD EPYC).", "VASP, r²SCAN+rVV10 relaxation (10 atoms, 72 k-points, spin-polarised, 3 steps): 14 min on 16 vCPUs (AMD EPYC).", "VASP, r²SCAN+rVV10 relaxation (20 atoms, 40 k-points, spin-polarised, 4 steps): 34 min on 32 vCPUs (Intel Xeon).", "VASP, r²SCAN+rVV10 single point with band energies (10 atoms, 192 k-points, bands at 178 k-points, spin-polarised): 20 min on 16 vCPUs (Intel Xeon).", "Together these used 94 vCPU-hours."]}}], "notes_on_the_results": {"notes": ["By their coarse meshes of k-points, the list's energies can be several meV off.", "This is the lowest state found from ten collinear starts. The list's distances and energies, per Mn, are from rougher runs with fewer k-points, on the structure relaxed from parallel spins. With the two compared states relaxed and with the full k-points, the best other state lies 21 meV per Mn higher. The list leaves out further states, from +37 up.", "It isn't a half-metal: the minority spin has a gap of 0.34 eV, but the Fermi level lies 0.15 eV below it."]}}